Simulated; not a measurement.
{"formula": "RuRh5", "space_group": "Cmmm", "property": "relaxed structure and formation energy", "method": {"name": "r²SCAN", "program": "dft", "known_error": "On alloys and other crystals with few anions or none in our tests, it missed measured formation enthalpies by 0.05 eV per atom and volumes by 1.5% on average. Its competing phases and elements may have used any of our builds. Put on one zero, their energies agreed within 0.13 meV per atom in nine of ten, but about one magnetic run in fifty ended in another state."}, "notes": ["A learned potential took the relaxation's first steps, and DFT finished it. No distortion of lower symmetry was looked for, except any that an order of spins or orbitals brings, so the crystal may be unstable against one.", "The hull is built from a list of measured and predicted phases of these elements, in the same method. Most of those were relaxed by a learned potential and then loosely by DFT, which in a few left the potential's cell as it was.", "In our tests the cohesive energies of 22 transition metals missed by 0.4 eV per atom on average, and a compound carries its elements' errors in proportion.", "The states at the Fermi level are averaged over about 0.1 eV.", "A label such as Rh1 counts that element's sites, in the structure's order.", "The formation energy is relative to hcp Ru and fcc Rh.", "Our list of phases has no other structure of this formula, so none was compared."], "structure": {"cell": {"a": 3.793, "b": 11.396, "c": 3.797}, "sites": [["Ru", "2a", 0, 0, 0], ["Rh", "2c", 0.5, 0, 0.5], ["Rh", "4i", 0, 0.3371, 0], ["Rh", "4j", 0, 0.1661, 0.5]], "relaxed_in": "r²SCAN", "before_relaxation": {"source": "a calculated one from the Alexandria database", "space_group": "Cmmm", "cell": {"a": 3.834, "b": 11.518, "c": 3.837}, "sites": [["Ru", "2a", 0, 0, 0], ["Rh", "2c", 0.5, 0, 0.5], ["Rh", "4i", 0, 0.3369, 0], ["Rh", "4j", 0, 0.166, 0.5]]}}, "values": {"formation_energy_eV_per_atom": 0.01, "energy_above_hull_meV_per_atom": 13, "cohesive_energy_eV_per_atom": 5.57, "band_gap_eV": 0.0, "states_at_fermi_level_per_eV_per_atom": 1.1, "unenhanced_sommerfeld_coefficient_mJ_per_K2_per_mol_of_atoms": 2.6, "density_g_per_cm3": 12.46, "volume_Å3_per_atom": 13.68, "magnetic_order": "none", "dimensions_of_bonding": 3, "is_polar": false, "nearest_neighbours_Å": {"Ru–Rh": 2.65, "Rh–Rh": 2.66}, "neighbours": {"Ru": "12 Rh (4 at 2.65 and 8 at 2.68 Å) [cuboctahedron]", "Rh1": "8 Rh (4 at 2.66 and 4 at 2.68 Å) and 4 Ru at 2.68 Å [cuboctahedron]", "Rh2": "2 Ru at 2.65 Å and 10 Rh at 2.66 to 2.75 Å [cuboctahedron]", "Rh3": "10 Rh (6 at 2.68, 2 at 2.69 and 2 at 2.72 Å) and 2 Ru at 2.68 Å [cuboctahedron]"}, "shortest_distances_of_other_pairs_Å": {"Ru–Ru": 3.79}, "lowest_mixture_of_other_formulas": [{"formula": "RuRh8", "space_group": "I4/mmm", "share_of_atoms": 0.857, "formation_energy_eV_per_atom": -0.002, "structure_is_from": "Alexandria"}, {"formula": "RuRh", "space_group": "P-3m1", "share_of_atoms": 0.143, "formation_energy_eV_per_atom": -0.008, "structure_is_from": "Alexandria"}], "energy_above_that_mixture_meV_per_atom": 13}, "notes_on_the_results": {"notes": ["The relaxed crystal is itself among the listed phases, one from Alexandria.", "No lower state came from starting with parallel or opposed spins."]}, "run_times": {"relaxation_and_ground_state": ["The learned potential PET-MAD, first guess at the structure, which DFT may not use (6 atoms): 15 s on 4 vCPUs (AMD EPYC).", "r²SCAN single point, 19 runs: from 10 s (6 atoms, 120 k-points, spin-polarised) to 44 s (12 atoms, 200 k-points, spin-polarised, light settings) on 4 vCPUs, summing to 5.9 min.", "r²SCAN single point, 2 runs (12 atoms, spin-polarised, light settings): 12 s (200 k-points) and 27 s (270 k-points) on 16 vCPUs (AMD EPYC).", "r²SCAN relaxation (6 atoms, 480 k-points, 5 steps): 21 s on 4 vCPUs (AMD EPYC).", "r²SCAN single point with band energies (6 atoms, 576 k-points, bands at 375 k-points): 33 s on 4 vCPUs (Intel Xeon).", "Together these used 39 vCPU-minutes."]}}